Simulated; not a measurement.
{"formula": "NaAg2F3", "space_group": "Pmmn", "property": "Bader charges", "method": {"name": "r²SCAN, with Bader's analysis of the density", "program": "our DFT code", "known_error": "In our tests on over 100 crystals, our DFT code's and VASP's mean charges of an element differed by 0.01 e in the median, and by about 0.3 e at most, in perchlorates, where our DFT code's match a calculation with all the electrons."}, "notes": ["A Bader charge is not an oxidation state: in a salt it's usually smaller, and in an alloy it also counts how the atoms share the space.", "Our own script averages the atoms' charges, and gives any maximum of the density on a bond between two like atoms of a non-metal or metalloid to those atoms.", "The remaining notes are on the crystal's structure and ground state.", "r²SCAN puts Cu's and Ag's filled d levels too high, so such a compound's gap is typically 1 to 2 eV too narrow, and can close."], "values": {"mean_charges_e": {"Na": 0.9, "Ag": 0.73, "F": -0.78}, "mean_basin_volumes_Å3": {"Na": 7.7, "Ag": 17.2, "F": 13.3}}, "structure": {"origin_choice": 2, "cell": {"a": 3.239, "b": 10.715, "c": 4.731}, "sites": [["Na", "2a", 0.25, 0.25, 0.1863], ["Ag", "4e", 0.25, 0.5746, 0.3106], ["F", "2a", 0.25, 0.25, 0.6855], ["F", "4e", 0.25, 0.6029, 0.8154]], "relaxed_in": "r²SCAN", "starting_structure": "a calculated one from the Alexandria database"}, "ground_state": {"method": "r²SCAN", "program": "our DFT code", "energy_above_hull_meV_per_atom": 10, "magnetic_order": "none"}, "run_times": {"this_property": ["Our DFT code, r²SCAN single point with Bader charges (12 atoms, 240 k-points): 9 s on 4 vCPUs (AMD EPYC)."]}}